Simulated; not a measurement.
{"formula": "LiLaBi2", "space_group": "P4/nmm", "property": "optical response and colour of a metal", "method": {"name": "r²SCAN+rVV10", "program": "dft", "known_error": "In our tests on 21 metals, its reflectance near 633 nm missed the measured one by 4 percentage points in the median, but by 19 to 28 in copper, TiN and AuAl₂, and in an earlier test by 38 in VN."}, "notes": ["The spectrum is that of independent particles, without local fields or spin–orbit coupling. The free electrons' damping isn't calculated, but taken as 0.1 eV. The transitions between bands are smeared by 0.1 eV, and their lifetimes, which would smooth peaks and dips, are left out.", "A reflectance is a flat surface's at normal incidence, and the colour is that of its mirror reflection in daylight. They and ε are means over polarisations. The film is free-standing and has that mean ε, and the sunlight is AM1.5G. The sphere is far smaller than the wavelength, and a value for a range is a mean over photon energy.", "r²SCAN+rVV10 misplaces the f levels of La, so the transitions from or to them are unreliable.", "The lowest plasmon is taken as the first energy at which ε₁ rises through zero with an ε₂ under 2, or under 5 if that zero is sharp. The strongest peak of energy loss can lie far higher. Over 8 eV ε₁ often grazes zero, so the plasmon can be many eV wide, and another zero could have counted. Its energy hasn't been tested against measurement."], "values": {"unscreened_plasma_energy_of_free_electrons_eV": 4.2, "least_unscreened_plasma_energy_over_polarisations_eV": 1.15, "polarisation_of_plasmon_and_onset": "across c", "lowest_plasmon_eV": 12.86, "interband_onset_eV": null, "reflectance_percent": {"450 nm": 43, "550 nm": 43, "633 nm": 40, "650 nm": 40}, "permittivity_at_633_nm": {"ε1": 8.0, "ε2": 11}, "interband_ε2": {"0.5 eV": 26, "0.75 eV": 11, "1 eV": 6.6, "1.25 eV": 5.7, "1.5 eV": 6.6, "2 eV": 11, "3 eV": 16, "5 eV": 7.6}, "colour_CIELAB": {"L*": 71, "a*": -2, "b*": -2, "C*": 3}, "sunlight_absorbed_by_an_opaque_piece_percent": 50, "daylight_through_a_10_nm_film_percent": 31, "width_of_hyperbolic_range_eV": 0.49, "absorption_of_a_small_sphere_in_water_um2_per_um3": {"400 to 700 nm": 13, "700 to 1350 nm": 9.3}, "mean_interband_ε2_from_800_to_2500_nm": 9.2}, "structure": {"origin_choice": 2, "cell": {"a": 4.498, "c": 11.16}, "sites": [["Li", "2a", 0.75, 0.25, 0], ["La", "2c", 0.25, 0.25, 0.2583], ["Bi", "2b", 0.75, 0.25, 0.5], ["Bi", "2c", 0.25, 0.25, 0.8412]], "relaxed_in": "r²SCAN+rVV10", "starting_structure": "a calculated one from the Materials Project"}, "ground_state": {"method": "r²SCAN+rVV10", "program": "dft", "energy_above_hull_meV_per_atom": 0, "magnetic_order": "none"}, "notes_on_the_results": {"notes": ["The free electrons' plasma energy is 4.20 eV (5.1 across c and 1.2 along c). The plasmon is given for light polarised across c, where the crystal conducts best. That polarisation's ε₁ first rises through zero at 1.55 eV, but with an ε₂ of 7.0 that is too damped to count as a plasmon. The lowest zero that is sharp, or has little loss, is the plasmon at 12.86 eV.", "Up to 8 eV, the mean ε₂ of the transitions between bands has a local peak of 16 at 3.0 eV. For light polarised across c, the ε₂ of the transitions between bands is already over 1 at 0.3 eV, the lowest energy that is looked at, so no onset is given. A clear window, in which it stays under 1 just above the plasmon, is looked for only where the plasmon lies under 5 eV.", "At 633 nm, depending on the polarisation, it reflects 38% across c and 44% along c, a contrast of 6 points.", "Between 0.5 and 5 eV, a small sphere of it in water absorbs with its most prominent peak at 1.44 eV, where its cross-section for each volume is 17 μm² per μm³ and ε is −3.2 + 6.2i for the polarisation that absorbs most. By 5 eV that cross-section has risen further, to 70. The sphere's plasmon needs ε₁ near −3.5 and a small ε₂.", "From 0.86 eV to 1.35 eV the crystal is hyperbolic: ε₁ is negative for one polarisation and positive for another, and in both larger in size than ε₂. The loss matters least at 1.13 eV, where ε is −16 + 7.3i across c and 14 + 6.3i along c. Its lower end is set by the positive ε₁, and just beyond it ε is 12 + 12i along c. Its upper end is set by the negative ε₁, and just beyond it ε is −6.0 + 6.2i across c. The next widest such range is from 0.35 to 0.79 eV."]}, "run_times": {"this_property": ["r²SCAN+rVV10 single point with independent-particle optics (8 atoms, 256 k-points, 86 empty bands): 21 min on 4 vCPUs (AMD EPYC)."]}}